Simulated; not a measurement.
{"formula": "KTl2UI6", "space_group": "R3", "property": "relaxed structure and formation energy", "method": {"name": "r²SCAN+U (U = 1 eV on uranium)", "program": "dft", "known_error": "On oxides and halides of Ce and uranium in our tests, it missed measured formation enthalpies by 0.04 eV per atom on average."}, "notes": ["A learned potential took the relaxation's first steps, and DFT finished it. No distortion of lower symmetry was looked for, except any that an order of spins or orbitals brings, so the crystal may be unstable against one.", "The values with spin–orbit coupling rest on a further run, with no atom moved and the spins started along c. All the others leave it out.", "The hull is built from a list of measured and predicted phases of these elements, in the same method. Most of those were relaxed by a learned potential and then loosely by DFT, which in a few left the potential's cell as it was.", "The energies of the metals with a U, and of O₂, F₂ and Cl₂, each have a shift that is fitted to measured formation enthalpies.", "A label such as Tl1 counts that element's sites, in the structure's order.", "The formation energy is relative to bcc K, hcp Tl, uranium's fitted energy and solid I₂.", "Our list of phases has no other structure of this formula, so none was compared.", "The moments on uranium are the spins alone, without the orbital moment, which opposes the spin and is usually as large or larger. The real moments on uranium, and their order, may be quite different, or they may vanish.", "Uranium has no stable isotope, so this crystal is radioactive.", "The formation energy isn't corrected for spin–orbit coupling.", "In our tests on UO₂, CeO₂ and CeF₃, the gap in r²SCAN+U was about 1 to 3 eV too narrow (against the measured gaps in Chen and Kaltsoyannis, J. Phys. Chem. C 126, 11426, 2022; Lukens et al., Chemical Science, 2023; and Itoh et al., Journal of Luminescence, 2009).", "With spin–orbit coupling a gap in r²SCAN+U is usually too narrow, so it needn't be nearer the real one than the gap without.", "r²SCAN+U can choose the wrong magnetic order, or give one to a crystal that really has none."], "caution": "Some of these results are doubtful; see the notes after them.", "values": {"formation_energy_eV_per_atom": -1.156, "energy_above_hull_meV_per_atom": 28, "band_gap_eV": 2.41, "gap_is_direct": false, "least_direct_gap_eV": 2.45, "density_g_per_cm3": 4.9, "volume_Å3_per_atom": 49.0, "magnetic_order": "ferromagnetic", "kind_of_order_is_decided_in_this_method": false, "net_moment_μB_per_formula_unit": 3.0, "band_gap_with_spin_orbit_eV": 1.96, "dimensions_of_bonding": 3, "is_polar": true, "nearest_neighbours_Å": {"U–I": 3.15, "K–I": 3.47, "Tl–I": 3.49}, "neighbours": {"K": "6 I (3 at 3.47 and 3 at 3.56 Å) [KI₆ octahedron, angles 85 to 101°]", "Tl1": "6 I (3 at 3.49 and 3 at 3.56 Å) [TlI₆ octahedron, angles 76 to 104°]", "Tl2": "6 I (3 at 3.54 and 3 at 3.56 Å) [TlI₆ octahedron, angles 75 to 108°]", "U": "6 I (3 at 3.15 and 3 at 3.17 Å) [UI₆ octahedron, angles 85 to 94°]", "I1": "1 U at 3.17 Å, 1 K at 3.47 Å and 2 Tl at 3.49 and 3.54 Å", "I2": "1 U at 3.15 Å, 2 Tl at 3.56 Å and 1 K at 3.56 Å"}, "lowest_mixture_of_other_formulas": [{"formula": "Tl2UI5", "space_group": "Pnma", "share_of_atoms": 0.8, "formation_energy_eV_per_atom": -1.053, "structure_is_from": "Alexandria"}, {"formula": "KI", "space_group": "Fm-3m", "share_of_atoms": 0.2, "formation_energy_eV_per_atom": -1.71, "structure_is_from": "the Materials Project"}], "energy_above_that_mixture_meV_per_atom": 28}, "structure": {"cell": {"a": 8.7, "c": 22.428}, "sites": [["K", "3a", 0, 0, 0], ["Tl", "3a", 0, 0, 0.198], ["Tl", "3a", 0, 0, 0.7086], ["U", "3a", 0, 0, 0.5084], ["I", "9b", 0.0074, 0.7184, 0.5963], ["I", "9b", 0.0524, 0.3426, 0.0992]], "relaxed_in": "r²SCAN+U (U = 1 eV on uranium)", "before_relaxation": {"source": "a calculated one from the Alexandria database", "space_group": "R3", "cell": {"a": 8.706, "c": 22.801}, "sites": [["K", "3a", 0, 0, 0], ["Tl", "3a", 0, 0, 0.1967], ["Tl", "3a", 0, 0, 0.7054], ["U", "3a", 0, 0, 0.5076], ["I", "9b", 0.0091, 0.721, 0.5935], ["I", "9b", 0.0514, 0.3459, 0.1001]]}}, "notes_on_the_results": {"notes": ["Through its 6 I, Tl1 shares edges with 3 U, and corners with 6 Tl (Tl–I–Tl 119 to 131°). Through its 6 I, Tl2 shares a face with 1 U, and corners with 6 Tl (Tl–I–Tl 119 to 131°) and 3 U. Through its 6 I, U shares a face with 1 Tl, edges with 3 Tl, and corners with 3 Tl. That count leaves out K.", "The magnetic order is undecided, since the lowest states are too close to rank with confidence. The spins lie 8.7 Å or more apart and hardly couple, so they would be paramagnetic at all but the lowest temperatures.", "The gap depends on the order: in r²SCAN+U and on the same k-points, another state, with opposed spins and no net moment, has a gap that is 0.07 eV wider.", "Occupations of the f shells' natural orbitals, out of 1 for each spin, with U = 1 eV on uranium: U, majority 1.00 × 3, 0.04 × 3, 0.00 and minority 0.03 × 3, 0.01 × 3, 0.00. These 5f orbitals are found without spin–orbit coupling, which would mix them, so the real states are combinations of them.", "The electrons with a U may settle in several states, and this is the lowest that a search found in this cell.", "The band gap is indirect, from Γ to the zone-boundary point k = (0.5, 0, 0.5). Both edges of the gap belong to the majority spin. The least direct gap within one spin lies at the zone-boundary point k = (0.5, 0, 0.5). Here k is in the reciprocal axes of the conventional cell."]}, "run_times": {"relaxation_and_ground_state": ["The learned potential PET-OMat, first guess at the structure, which DFT may not use (10 atoms): 10 s on 4 vCPUs (AMD EPYC).", "r²SCAN+U single point, 7 runs (10 atoms): from 26 s (25 k-points, spin-polarised, light settings) to 2.8 min (25 k-points, spin-polarised) on 4 vCPUs (Intel Xeon), summing to 8.1 min.", "r²SCAN+U single point, 3 runs (20 atoms, 16 k-points, spin-polarised, light settings): 23 to 54 s each on 16 vCPUs (Intel Xeon), summing to 2.0 min.", "r²SCAN+U search for the lowest filling of the orbitals, 2 runs (10 atoms, 9 k-points, spin-polarised, light settings): 38 s to 1.8 min each on 4 vCPUs (Intel Xeon).", "r²SCAN+U relaxation, 4 runs (spin-polarised): from 2.5 min (10 atoms, 98 k-points, 2 steps) to 7.2 min (20 atoms, 64 k-points, 2 steps) on 16 vCPUs (Intel Xeon), summing to 17 min.", "r²SCAN+U single point with band energies, 3 runs (10 atoms, 128 k-points, spin-polarised): from 99 s (bands at 15 k-points) to 2.2 min (bands at 26 k-points) on 16 vCPUs (Intel Xeon), summing to 5.6 min.", "r²SCAN+U single point with band energies (10 atoms, 16 k-points, bands at 15 k-points, spin-polarised): 2.0 min on 4 vCPUs (Intel Xeon).", "r²SCAN+U+SOC single point with band energies, 2 runs (10 atoms, 16 k-points): 1.9 min (bands at 15 k-points) and 18 min (with a search for the band edges over many further k-points) on 16 vCPUs (Intel Xeon).", "Together these used 13 vCPU-hours."]}}